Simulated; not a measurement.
{"formula": "La2MnSnSe5", "space_group": "Cmc2_1", "property": "Mössbauer parameters", "of": {"nucleus": "119Sn"}, "method": {"name": "r²SCAN+rVV10", "program": "dft", "known_error": "In our tests its isomer shifts missed 27 measured ones by 0.12 mm/s on average, and its splittings were typically a quarter off, and too large for tin(II)."}, "notes": ["The parameters are for atoms at rest. Velocities are for the γ ray of 23.87 keV. The splitting has the sign of eQVzz, for the excited level's tabulated quadrupole moment Q of −132 mb (Stone, IAEA, INDC(NDS)-0833, 2021).", "The hyperfine field rests on the calculated magnetic order, leaves out its orbital and dipolar parts, and isn't given as a value. At Sb in Pd₂MnSb it was 15% too large (Phys. Rev. C 13, OSTI 7362589).", "The isomer shift is against CaSnO₃ or SnO₂, from the density at the nucleus by a straight line that is fitted to the measured shifts of 27 sites. How well it ranks similar crystals hasn't been tested.", "Spin–orbit coupling is left out, which can move the gradients at and beside Sn. In our tests it moved some heavy elements' by next to nothing, and Bi's in Bi₂Se₃ by over half.", "The gradients are those of the magnetic state, whose order, uneven filling of the orbitals or slight distortion can give a site a gradient or an asymmetry that the structure's symmetry forbids.", "The remaining notes are on the crystal's structure and ground state.", "Without a U, the gap in r²SCAN+rVV10 of a compound with moments on an open d shell can be several times too narrow.", "r²SCAN+rVV10 can choose the wrong magnetic order, or give one to a crystal that really has none."], "values": {"sites": {"Sn": {"isomer_shift_mm_per_s": 3.68, "quadrupole_splitting_mm_per_s": 0.77, "Vzz_1e21_V_per_m2": -9.33, "asymmetry": 0.02, "Vzz_axis": "along b (towards a neighbouring Se)", "contact_hyperfine_field_T": null}}}, "structure": {"cell": {"a": 4.202, "b": 17.714, "c": 12.548}, "sites": [["La", "4a", 0, 0.1141, 0], ["La", "4a", 0, 0.1324, 0.3548], ["Mn", "4a", 0, 0.4574, 0.2689], ["Sn", "4a", 0, 0.1825, 0.6539], ["Se", "4a", 0, 0.004, 0.1898], ["Se", "4a", 0, 0.2873, 0.9947], ["Se", "4a", 0, 0.3226, 0.3332], ["Se", "4a", 0, 0.336, 0.6755], ["Se", "4a", 0, 0.4844, 0.9501]], "relaxed_in": "r²SCAN+rVV10", "starting_structure": "a calculated one from the Alexandria database"}, "ground_state": {"method": "r²SCAN+rVV10", "program": "dft", "energy_above_hull_meV_per_atom": 39, "magnetic_order": "antiferromagnetic"}, "notes_on_the_results": {"notes": ["At Sn the calculation gives a contact hyperfine field of zero.", "By Löwdin's projections, Sn's valence shell holds 1.87 s and 1.79 p electrons, of which the p orbital along the axis of Vzz holds 0.65 electrons, and the two across it 0.57 each on average. These counts move charge from anions to cations, so they compare only between sites with like neighbours, and to about 0.03 electron. In our tests an imbalance of under 0.2 electron followed the gradient poorly. In a few test crystals an s electron was worth about +3.6 mm/s of shift, and a p electron −0.4."]}, "run_times": {"this_property": ["r²SCAN+rVV10 single point with electric field gradients (36 atoms, 48 k-points, spin-polarised): 2.9 min on 16 vCPUs (AMD EPYC).", "r²SCAN+rVV10 single point (36 atoms, 48 k-points, spin-polarised): 4.3 min on 16 vCPUs (AMD EPYC).", "Together these used 1.9 vCPU-hours."]}}